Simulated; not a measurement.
{"formula": "PrBi2O4I", "space_group": "P4/mmm", "property": "refractive index and optical absorption", "method": {"name": "r²SCAN by independent particles, moved to HSE06's gap, without excitons, local fields, phonons or spin–orbit coupling", "program": "Our DFT code (and our DFT code for the ground state's spin–orbit coupling)"}, "notes": ["If p, d or f levels of Bi and I form a band edge, spin–orbit coupling mixes them, which can shrink the spread between polarisations. The 4f electrons of Pr are held in the core, so every transition from or to them is missing, and the real crystal can absorb light below these onsets.", "The onsets share the error of HSE06's gap. In our tests on 56 compounds of Tl, Pb or Bi, HSE06 without spin–orbit coupling missed the measured gap by 0.5 eV on average, and was usually too wide.", "The remaining notes are on the crystal's structure and ground state.", "Pr is calculated as trivalent, with its 4f electrons held in the core, so their moment and levels are left out. Its PAW file is pslibrary's, regenerated with an added f projector that was set by agreement with VASP.", "Pr's filled 4f level can really lie above the anions' bands, and narrow the gap greatly.", "The gap in r²SCAN is typically 20 to 30% too narrow, by our tests.", "With spin–orbit coupling a gap in r²SCAN is usually too narrow, so it needn't be nearer the real one than the gap without."], "structure": {"cell": {"a": 3.993, "c": 9.766}, "sites": [["Pr", "1a", 0, 0, 0], ["Bi", "2h", 0.5, 0.5, 0.2598], ["O", "4i", 0, 0.5, 0.1519], ["I", "1b", 0, 0, 0.5]], "relaxed_in": "r²SCAN", "starting_structure": "a measured one from the Crystallography Open Database"}, "values": {"refractive_index_at_long_wavelengths": 2.43, "electronic_permittivity": 5.9, "refractive_index_at_589_nm": 2.6, "refractive_index_at_589_nm_by_polarisation": {"across c": 2.67, "along c": 2.46}, "birefringence_at_long_wavelengths": 0.145, "birefringence_at_589_nm": 0.202, "abbe_number": null, "onset_of_direct_absorption_at_1_per_μm_eV": 2.49, "onset_above_band_gap_eV": 0.47, "onset_of_direct_absorption_at_10_per_μm_eV": 3.41, "direct_absorption_at_589_nm_per_μm": 0, "efficiency_of_an_ideal_solar_cell_0.5_μm_thick_by_direct_absorption_percent": 9.6}, "ground_state": {"method": "r²SCAN", "program": "Our DFT code, and our DFT code for spin–orbit coupling", "energy_above_hull_meV_per_atom": 0, "magnetic_order_without_4f_moments": "none"}, "notes_on_the_results": {"notes": ["Every transition is moved up by 0.44 eV, which makes the least direct gap 2.46 eV, as in HSE06. The band gap in HSE06 is 2.02 eV, and without phonons nothing is absorbed between the two.", "The transition across r²SCAN's least direct gap, at Γ, is allowed: its Kane energy 2|p|²/m is 4.41 eV, as a mean over polarisations (6.6 across c and 0.00 along c). That is summed over the 2 transitions within about 0.03 eV of the lowest.", "Some polarisation reaches 1 per μm at 2.48 eV, and at 2.95 eV all of them do, a spread of 0.48 eV. By axis, it is first reached at 2.48 eV across c and 2.95 eV along c.", "Up to 9 eV, the mean ε₂, smoothed, has peaks of 5.9 at 4.4 eV, 11 at 6.0 eV and 5.0 at 7.9 eV.", "The mean index rises by 0.2074 from 656 to 486 nm, for an Abbe number of 7.7, which doesn't count, since the crystal absorbs at or near those wavelengths.", "The mean indices, the absorption, its onsets and the efficiency are from n and k averaged over the three principal polarisations, whose permittivities are the eigenvalues of the complex tensor. The electronic permittivity is the mean of those eigenvalues in the static limit, and so needn't be the mean index squared.", "Sunlight (AM1.5G) offers 14.3 mA/cm² above the band gap of 2.02 eV, of which a film 500 nm thick on a mirror, with no reflection at its front, absorbs 6.2 by direct transitions. With only the radiative loss of a perfect absorber with that gap, a film's efficiency would be 9.6%. With so indirect a gap a real film also absorbs with a phonon's help, as silicon does, and could be far more efficient.", "Spin–orbit coupling, which is left out, narrows the least direct gap by an estimated 0.63 eV, and may move the onsets by as much. The absorption at 589 nm could then be much stronger. A solar cell's efficiency could be far from this one. That estimate is from r²SCAN's gaps with and without the coupling, in our DFT code.", "The remaining notes are on the crystal's structure and ground state.", "The earlier builds can't add it with PAW files that hold 4f electrons in the core. The two runs' gaps are 1.22 eV with the coupling and 1.62 eV without it, and the gap that is given adds that change to the ground state's own."], "on_the_method": {"known_error": "We have no test with 4f electrons held in the core, and in our tests on 54 other crystals with direct gaps over 1.2 eV, it missed the refractive index measured below the gap by 3% on average."}}, "run_times": {"this_property": ["Our DFT code, HSE06 single point (8 atoms, 64 k-points): 20 s on 16 vCPUs (AMD EPYC).", "Our DFT code, r²SCAN single point with independent-particle optics, 2 runs (8 atoms, 100 k-points): 8 s (1 k-point for the optics, 19 empty bands) and 79 s (36 empty bands) on 4 vCPUs (AMD EPYC).", "Together these used 11 vCPU-minutes."]}}